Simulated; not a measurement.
{"title": "A matched pair for the selective deposition of Ru: Ru(chd)(CO)₃, with butanal as the inhibitor, on Ru(0001) and on SiOCH", "precursor": "Ru(chd)(CO)₃ [tricarbonyl(1,3-cyclohexadiene)ruthenium]", "inhibitor": "butanal", "co-reactant": "H₂ [hydrogen]", "series": ["Selective deposition: each precursor, after butanal, on two surfaces. The first is bare Ru(0001), and the second is methylated amorphous SiO₂ (a model of SiOCH), with 2.8 Si–CH₃ and 1.4 OH per nm²", "Selective deposition: Ru(chd)(CO)₃ [tricarbonyl(1,3-cyclohexadiene)ruthenium], after each inhibitor, on two surfaces. The first is bare Ru(0001), and the second is methylated amorphous SiO₂ (a model of SiOCH), with 2.8 Si–CH₃ and 1.4 OH per nm²"], "method": "Plane-wave PAW DFT, on periodic slabs. Learned potentials quenched any glass and proposed the poses and paths, and r²SCAN+rVV10 refined the lowest, so it gives the structures, bond lengths and charges. The other functionals' energies are single points on those structures, with hybrids only where the slab has a gap. A lower pose or path may exist, and only a few sorts of first reaction were searched. On a layer those were up to three sorts at what is left of the surface, and one attack on the inhibitor.", "known_errors": "Such calculations failed our test of whether they predict a measured selectivity. A kinetic rule, which we fixed beforehand, turned their energies into a call of growth on one surface, on the other, or with no selectivity. It was right for 22 of 50 published cases (44%), where always saying “no selectivity” is right for 25. Of the 25 selective cases it got 6 and had 3 backwards, and it called 9 of the other 25 selective. Where all the functionals agreed it was right for 19 of 38. On 24 further cases it got 11, as does that same guess. This tests the slabs, the energies and that rule together, and says nothing of any one energy's accuracy. The simpler comparisons of rates that are given here weren't tested themselves, and neither they nor the methods' agreement should be read as a forecast of whether or where a film grows. Each surface is one small, ideal patch, which is taken to stay as it is. A rate is that of the most reactive site that was found, however scarce, so a face with few such sites can seem as reactive as one with many. Steps, grain boundaries, dirt, later reactions, the precursor's decomposition in the gas and the growth of nuclei are left out, so a ratio of first steps' rates isn't a film's selectivity. This method's transition states missed our check against measurements: r²SCAN+rVV10 put 18 of 19, mostly of small molecules on silicon and metals, lower against the gas than experiments do, and was off by 0.38 eV on average (76% of their mean size, or 3.7 decades in a rate at 250 °C), and rev-vdW-DF2 by 0.30 eV (59%). A second check judged r²SCAN+rVV10's mean errors by pass marks that we fixed beforehand. Its measurements are mostly of small molecules, and its desorptions mostly of weakly bound ones, near 200 K. The 55 free-energy barriers to desorption from metals were 22% off, mostly too high, which passes, but is no better than guessing one value for all (rev-vdW-DF2 was 30% off, mostly too low, and misses). Without Au and Ag r²SCAN+rVV10's error is 32%, which would miss. The 31 on bare oxides and graphite were 18% off, which passes (rev-vdW-DF2 was 29% off, and misses). The 20 prefactors of desorption were 1.5 decades off, mostly too high, which only just passes, but is no better than guessing one value for all. The 16 free-energy barriers to a first reaction on metals were 26% off, mostly too low, which misses (rev-vdW-DF2 was 26% off, mostly too low, and misses). The 14 free-energy barriers to a layer's decomposition on metals were 51% off, mostly too high, which misses, and is no better than guessing one value for all (rev-vdW-DF2 was 50% off, and misses). The worst was four times too high, in a perfect layer that left its fragments no free site, and 3 more layers gave no value. The 10 chances that a precursor reacts at a collision were 4.2 decades off, too high in 8, which misses, and is no better than guessing one value for all (rev-vdW-DF2 was 4.0 decades off, too high in 8, and misses). About half of those references are our estimates from the dose that saturates a face, whereas the calculation is for its best site. The 12 chances that H₂ or CH₄ reacts at a collision with a metal were 1.6 decades off, too high in 12, which passes (rev-vdW-DF2 was 1.0 decades off, too high in 10, and passes). The 43 full layers' densities were 27% off, which misses. On metals the outcome was right for 42 of 43 molecules that react on heating, and 18 of 27 that leave whole, which misses. Another 5 of its slowest cases hadn't ended. No rate was checked for a precursor of Mo, Ru or Hf, on a native oxide, or for any precursor on a layer. The SiOCH slab may not be in its lowest form. ", "definitions": "Energies are electronic ones, in eV, with no zero-point term. A binding energy, a top and a reaction energy count from the surface and the molecule apart, and are negative where they lie lower. A reaction's top is its highest saddle, or what stands in for one, and its products may lie higher still. Its barrier is that top above the whole molecule's bound state, as it's given. No barrier was searched between that state and the gas or a path's start, so the desorption barrier is taken as the binding's size. A reaction's values are those of the site where its path was followed, and its product may lie lower at another. A table of the fastest reaction's rates takes each method's own fastest at each temperature. But on a layer each reaction's way in from the gas was followed too, and gives the top where it's the harder step. A layer's loss counts from the intact layer, with any co-reactant apart. It's that of one of the better-held molecules, so a weaker one may go sooner, and the last ones later. A method that has no value for it is given r²SCAN+rVV10's in the fates. Those and the uptakes are a freshly dosed layer's, before any co-reactant. A star marks what is bound to the surface, and ·H a molecule or ligand that has taken up a hydrogen.", "rates": {"about": "Rates are by transition-state theory, from each named method's energies on r²SCAN+rVV10's structures, with a value for each temperature. The spread is the range of the methods' logarithms. rev-vdW-DF2 and optB88-vdW are close kin, so their agreement shows little. Gases are ideal, with their translation, rigid rotation, symmetry number and spin. Calculated vibrations are r²SCAN+rVV10's harmonic ones, of the whole molecule and of the surface's light atoms that it engages. A small imaginary one counts as real, and any under 50 cm⁻¹ is raised to that. Estimated vibrations come from a rule of ours, which turns a gas's rigid motions into soft vibrations and is fitted to calculated ones, so their prefactors are only typical ones. On 919 calculated states, most of them outside that fit, it misses the free energy's thermal part by 12% on average (about 13-fold in a rate at 280 °C), and by far more with bulky ligands, so it's shifted to match a like calculated state where there is one. For a bulky precursor that is bonded or reacting on an insulator's layer, that shift instead comes from fits of ours to how tightly its structure is held, made on about 4,000 calculated states. With each face left out in turn, they miss those states' thermal part by 5% on average (about threefold in a rate at 250 °C). They're less sure in the most crowded states, and at a top that is no saddle. On a conductor's layer the same fits are used, and are less sure, since they were made on insulators. They're corrected there by half of their mean miss on the clean face, for that precursor or else for others. Every site is taken to cover 0.2 nm², to match the calculated one, to ignore its neighbours and to trap each molecule that strikes it while it's empty. Desorption follows from that by detailed balance. “At once” marks a constant over kT/h, about 10¹³ s⁻¹, where this theory fails and no spread is given. A reaction's rate is how fast an unreacted site is converted for good, if that were its only reaction. A product can fall back until its by-product leaves, or until a further step uses it up, which is assumed to take a second. Only the time that a site spends unreacted is counted, unless a reaction's note says otherwise, so a rate can exceed that step's. A layer's group that leaves as a molecule counts as lost only once it's in the gas. An H atom that splits off an arriving molecule on a metal is assumed not to return. The rate includes the wait for a molecule, so it can't exceed the collisions, and methods that all reach that limit may still differ on the barrier. Tunnelling, other conformers and a weakly bound molecule's free gliding are left out, so the spread isn't the whole error. These are single steps on an ideal face, and not rates of growth.", "celsius": [150, 250, 350], "pressures_Pa": {"precursor": 10, "inhibitor": 100, "co-reactant": 100}}, "surfaces": {"Ru(0001)": {"is": "bare Ru(0001)", "work_function_eV": {"r²SCAN+rVV10": 5.15}}, "SiOCH": {"is": "methylated amorphous SiO₂ (a model of SiOCH), with 2.8 Si–CH₃ and 1.4 OH per nm²", "note": "This is one patch of 1.5 nm² of one glass, whose sites differ from each other and from other patches'. It has strained small rings, and hollows about 5 Å deep. Its methyls are all on top, where a real low-k film also has them inside, and often pores.", "slab's_band_edges_from_the_vacuum_eV": {"r²SCAN+rVV10": {"highest_filled": -7.73, "lowest_empty": -1.43}, "HSE06-D3(BJ)": {"highest_filled": -8.57, "lowest_empty": -1.24}}}}, "precursor_on_the_clean_surfaces": {"Ru(0001)": {"cell": "1.01 nm², 64 atoms before the gas, 3×3 k-points and 540 eV", "whole_molecule": {"held_by": "9 bonds between its C and the face's Ru, 3 bonds between its O and the face's Ru and 3 bonds between its Ru and the face's Ru", "shortest_distances_Å": {"its C to the face's Ru": 2.13, "its O to the face's Ru": 2.13, "its Ru to the face's Ru": 2.76}, "its_most_stretched_bond": "C–O, by 9%", "bader_charge_of_the_bound_molecule_e": -1.49, "binding_energy_eV": {"r²SCAN+rVV10": -4.23, "rev-vdW-DF2": -3.58, "optB88-vdW": -3.28, "spread": "0.95 eV (22%)"}, "vibrations": "calculated", "desorption": {"log10_prefactor_per_second_at_250_C": 20.9, "log10_rate_constant_per_second": {"r²SCAN+rVV10": [-29.4, -19.8, -13.3], "rev-vdW-DF2": [-21.7, -13.5, -8.0], "optB88-vdW": [-18.2, -10.7, -5.6], "spread": [11.2, 9.1, 7.7]}}}, "fastest_reaction_by_r²SCAN+rVV10_at_250_C": {"equation": "Ru(chd)(CO)₃ → Ru(chd)(CO)₂* + CO*", "doubts": ["Some of these results are doubtful; see the notes after them."], "sort": "scission of its Ru–CO bond", "lengths_at_its_top_Å": {"Ru–C, parting": 2.95}, "bader_charge_of_the_gas's_atoms_at_its_end_e": -1.12, "barrier_eV": {"r²SCAN+rVV10": 0.16, "rev-vdW-DF2": 0.14, "optB88-vdW": 0.06, "spread": "0.10 eV (62%)"}, "reaction_energy_eV": {"r²SCAN+rVV10": -4.79, "rev-vdW-DF2": -4.15, "optB88-vdW": -3.99, "spread": "0.80 eV (17%)"}, "vibrations": "calculated", "log10_prefactor_per_second_at_250_C": 13.0, "notes_on_the_results": {"doubts": ["Its reaction energy is that of a lower form of the product, to which no way was calculated."]}}, "log10_rate_of_the_fastest_reaction_per_site_per_second": {"r²SCAN+rVV10": [4.2, 4.1, 4.1], "rev-vdW-DF2": [4.2, 4.1, 4.1], "optB88-vdW": [4.2, 4.2, 4.1], "spread": [0.0, 0.1, 0.0]}, "other_reactions": [{"equation": "Ru(chd)(CO)₃ → C₉H₇O₃Ru* + H*, by C–H scission", "doubts": ["Some of these results are doubtful; see the notes after them."], "r²SCAN+rVV10": {"reaction_energy_eV": -3.67}, "notes_on_the_results": {"doubts": ["Another proposed path, which might be lower, came to nothing in DFT."]}}]}, "SiOCH": {"cell": "1.45 nm², 109 atoms before the gas, 1×1 k-points and 540 eV", "whole_molecule": {"held_by": "1 hydrogen bond between its O and the face's H", "shortest_distances_Å": {"its O to the face's H": 2.04}, "bader_charge_of_the_bound_molecule_e": 0.01, "binding_energy_eV": {"r²SCAN+rVV10": -0.68, "rev-vdW-DF2": -0.6, "optB88-vdW": -0.85, "HSE06-D3(BJ)": -0.74, "ωB97M-V": -0.7, "spread": "0.25 eV (37%)"}, "vibrations": "calculated", "desorption": {"log10_prefactor_per_second_at_250_C": 18.3, "log10_rate_constant_per_second": {"r²SCAN+rVV10": [11.5, 12.8, "at once"], "rev-vdW-DF2": [12.5, "at once", "at once"], "optB88-vdW": [9.5, 11.2, 12.3], "HSE06-D3(BJ)": [10.8, 12.2, "at once"], "ωB97M-V": [11.3, 12.7, "at once"], "spread": [3.0, null, null]}}}, "fastest_reaction_by_r²SCAN+rVV10_at_250_C": {"equation": "Ru(chd)(CO)₃ → Ru(chd)(CO)₂* + CO", "sort": "loss of its CO to the gas", "lengths_at_its_top_Å": {"Ru–C, parting": 2.53, "Ru–O, forming": 2.67}, "barrier_eV": {"r²SCAN+rVV10": 1.61, "rev-vdW-DF2": 1.54, "optB88-vdW": 1.51, "HSE06-D3(BJ)": 1.67, "ωB97M-V": 1.59, "spread": "0.16 eV (10%)"}, "reaction_energy_with_the_by_product_in_the_gas_eV": {"r²SCAN+rVV10": 1.0, "rev-vdW-DF2": 1.07, "optB88-vdW": 0.81, "HSE06-D3(BJ)": 0.91, "ωB97M-V": 0.68, "spread": "0.39 eV (39%)"}, "desorption_barrier_of_the_by_product_eV": {"r²SCAN+rVV10": 0.33, "rev-vdW-DF2": 0.33, "optB88-vdW": 0.4, "HSE06-D3(BJ)": 0.37, "ωB97M-V": 0.32, "spread": "0.08 eV (24%)"}, "vibrations": "calculated and estimated", "log10_prefactor_per_second_at_250_C": 12.9}, "log10_rate_of_the_fastest_reaction_per_site_per_second": {"r²SCAN+rVV10": [-11.4, -10.9, -9.4], "rev-vdW-DF2": [-13.4, -11.2, -9.6], "optB88-vdW": [-9.1, -8.5, -7.3], "HSE06-D3(BJ)": [-12.3, -10.9, -9.4], "ωB97M-V": [-11.3, -10.6, -9.1], "spread": [4.3, 2.7, 2.3]}, "other_reactions": [{"equation": "O–H* + Ru(chd)(CO)₃ → O–Ru(CO)₃(chd·H)*", "r²SCAN+rVV10": {"reaction_energy_eV": -0.48}, "notes_on_the_results": {"doubts": ["At 250 °C its product mostly falls back."]}}]}}, "inhibitor_on_the_clean_surfaces": {"Ru(0001)": {"cell": "1.01 nm², 64 atoms before the gas, 3×3 k-points and 540 eV", "whole_molecule": {"held_by": "2 bonds between its C and the face's Ru, 2 bonds between its O and the face's Ru and 1 bond between its H and the face's Ru", "shortest_distances_Å": {"its C to the face's Ru": 2.16, "its O to the face's Ru": 2.12, "its H to the face's Ru": 1.82}, "its_most_stretched_bond": "C–O, by 12%", "bader_charge_of_the_bound_molecule_e": -0.56, "binding_energy_eV": {"r²SCAN+rVV10": -1.67, "rev-vdW-DF2": -1.35, "optB88-vdW": -1.28, "spread": "0.39 eV (23%)"}, "vibrations": "calculated", "desorption": {"log10_prefactor_per_second_at_250_C": 18.3, "log10_rate_constant_per_second": {"r²SCAN+rVV10": [-1.5, 2.3, 4.8], "rev-vdW-DF2": [2.2, 5.3, 7.4], "optB88-vdW": [3.1, 6.0, 8.0], "spread": [4.6, 3.7, 3.2]}}}, "fastest_reaction_by_r²SCAN+rVV10_at_250_C": {"equation": "butanal → C₄H₇O* + H*, by C–H scission", "doubts": ["Some of these results are doubtful; see the notes after them."], "sort": "scission of one of its C–H bonds", "lengths_at_its_top_Å": {"C–H, parting": 1.49}, "bader_charge_of_the_gas's_atoms_at_its_end_e": -0.89, "barrier_eV": {"r²SCAN+rVV10": 0.11, "rev-vdW-DF2": 0.15, "optB88-vdW": 0.22, "spread": "0.11 eV (100%)"}, "top_eV": {"r²SCAN+rVV10": -1.56, "rev-vdW-DF2": -1.21, "optB88-vdW": -1.06, "spread": "0.50 eV (32%)"}, "reaction_energy_eV": {"r²SCAN+rVV10": -2.26, "rev-vdW-DF2": -1.88, "optB88-vdW": -1.74, "spread": "0.52 eV (23%)"}, "vibrations": "calculated", "log10_prefactor_per_second_at_250_C": 13.0, "notes_on_the_results": {"doubts": ["Its reaction energy is that of a lower form of the product, to which no way was calculated."]}}, "log10_rate_of_the_fastest_reaction_per_site_per_second": {"r²SCAN+rVV10": [5.5, 5.4, 5.4], "rev-vdW-DF2": [5.5, 5.4, 5.4], "optB88-vdW": [5.5, 5.4, 5.4], "spread": [0.0, 0.0, 0.0]}}, "SiOCH": {"cell": "1.45 nm², 109 atoms before the gas, 1×1 k-points and 540 eV", "whole_molecule": {"held_by": "1 hydrogen bond between its O and the face's H", "shortest_distances_Å": {"its O to the face's H": 1.72}, "bader_charge_of_the_bound_molecule_e": 0.03, "binding_energy_eV": {"r²SCAN+rVV10": -0.84, "rev-vdW-DF2": -0.8, "optB88-vdW": -1.0, "HSE06-D3(BJ)": -0.9, "ωB97M-V": -0.87, "spread": "0.20 eV (24%)"}, "vibrations": "calculated", "desorption": {"log10_prefactor_per_second_at_250_C": 17.4, "log10_rate_constant_per_second": {"r²SCAN+rVV10": [8.7, 10.3, 11.5], "rev-vdW-DF2": [9.2, 10.8, 11.8], "optB88-vdW": [6.7, 8.8, 10.1], "HSE06-D3(BJ)": [8.0, 9.8, 11.0], "ωB97M-V": [8.3, 10.1, 11.2], "spread": [2.5, 2.0, 1.7]}}}, "fastest_reaction_by_r²SCAN+rVV10_at_250_C": {"equation": "O–H* + butanal → O–(butanal·H)*", "sort": "addition of the face's O–H across its C=O bond", "lengths_at_its_top_Å": {"O–H, parting": 1.73, "H–O, forming": 1.01, "C–O, forming": 2.22}, "bader_charge_of_the_gas's_atoms_at_its_end_e": 0.02, "barrier_eV": {"r²SCAN+rVV10": 1.69, "rev-vdW-DF2": 1.59, "optB88-vdW": 1.61, "HSE06-D3(BJ)": 1.81, "ωB97M-V": 1.83, "spread": "0.24 eV (14%)"}, "top_eV": {"r²SCAN+rVV10": 0.85, "rev-vdW-DF2": 0.79, "optB88-vdW": 0.6, "HSE06-D3(BJ)": 0.91, "ωB97M-V": 0.96, "spread": "0.36 eV (42%)"}, "reaction_energy_eV": {"r²SCAN+rVV10": -0.83, "rev-vdW-DF2": -0.73, "optB88-vdW": -0.87, "HSE06-D3(BJ)": -0.9, "ωB97M-V": -0.85, "spread": "0.17 eV (20%)"}, "vibrations": "calculated", "log10_prefactor_per_second_at_250_C": 12.2}, "log10_rate_of_the_fastest_reaction_per_site_per_second": {"r²SCAN+rVV10": [-11.2, -9.1, -8.0], "rev-vdW-DF2": [-10.6, -8.6, -8.6], "optB88-vdW": [-8.3, -6.9, -7.5], "HSE06-D3(BJ)": [-12.0, -9.7, -8.2], "ωB97M-V": [-12.6, -10.2, -8.6], "spread": [4.3, 3.3, 1.1]}, "other_reactions": [{"equation": "butanal → C₄H₈O(CH₃)*, with what it took from the face in brackets", "r²SCAN+rVV10": {"reaction_energy_eV": -1.7}}]}}, "inhibitor_layers": {"Ru(0001)": {"form": "a layer of C₄H₇O from butanal, held by C–Ru and O–Ru bonds (butanal → C₄H₇O* + ½ H₂)", "molecules_in_the_cell": 6, "molecules_per_nm2": 3.8, "height_Å": 4.8, "bonds_to_the_face": {"C–Ru": {"for_each_molecule": 3.0, "mean_Å": 2.32}, "O–Ru": {"for_each_molecule": 1.5, "mean_Å": 2.18}}, "share_of_the_face_hidden_from_above": 0.96, "widest_opening_from_above_Å": 0.7, "widest_opening_with_one_missing_Å": 2.8, "energy_of_adding_the_first_eV": {"r²SCAN+rVV10": -1.62, "rev-vdW-DF2": -1.35, "optB88-vdW": -1.27, "spread": "0.35 eV (22%)"}}, "SiOCH": {"no_layer": "No layer was built, since by r²SCAN+rVV10 the whole molecule leaves within a second even at 100 °C, and no reaction that was found would leave a lasting product within an hour at 1 kPa and up to 400 °C."}}, "precursor_on_a_full_layer": {"Ru(0001)": {"cell": "1.57 nm², with 172 atoms in the slab and its layer, 2×2 k-points and a cutoff of 540 eV", "whole_molecule": {"held_by": "no bond or hydrogen bond, going by distances", "shortest_distances_Å": {"its H to an inhibitor's O": 2.27}, "height_of_its_Ru_above_the_undisturbed_layer's_highest_heavy_atom_Å": 1.9, "bader_charge_of_the_bound_molecule_e": -0.01, "binding_energy_eV": {"r²SCAN+rVV10": -0.76, "rev-vdW-DF2": -0.63, "optB88-vdW": -0.87, "spread": "0.24 eV (32%)"}, "vibrations": "estimated", "desorption": {"log10_prefactor_per_second_at_250_C": 18.1, "log10_rate_constant_per_second": {"r²SCAN+rVV10": [10.4, 11.9, 12.8], "rev-vdW-DF2": [11.9, "at once", "at once"], "optB88-vdW": [9.0, 10.8, 11.9], "spread": [2.9, null, null]}}}, "fastest_reaction_by_r²SCAN+rVV10_at_250_C": {"equation": "Ru(chd)(CO)₃ → C₉H₇O₃Ru* + H*, by C–H scission", "doubts": ["Some of these results are doubtful; see the notes after them."], "sort": "scission of one of its C–H bonds", "lengths_at_its_top_Å": {"C–H, parting": 1.68}, "barrier_eV": {"r²SCAN+rVV10": 1.3, "rev-vdW-DF2": 1.32, "optB88-vdW": 1.23, "spread": "0.09 eV (7%)"}, "top_eV": {"r²SCAN+rVV10": 0.55, "rev-vdW-DF2": 0.69, "optB88-vdW": 0.36, "spread": "0.33 eV (60%)"}, "reaction_energy_eV": {"r²SCAN+rVV10": 0.34, "rev-vdW-DF2": 0.43, "optB88-vdW": 0.04, "spread": "0.39 eV (115%)"}, "vibrations": "estimated", "log10_prefactor_per_second_at_250_C": 11.9, "notes_on_the_results": {"doubts": ["By r²SCAN+rVV10 at 250 °C its H could return within a second, so its rate holds only if that H is carried off.", "Its product has a RuC₉H₇O₃ with no bond to the face or the layer. Whether that would stay wasn't calculated.", "The search moved inhibitors by up to 3.2 Å across the face, and the energies include that. No barrier to those moves was calculated, so the layer may block more than this shows."]}}, "log10_rate_of_the_fastest_reaction_per_site_per_second": {"r²SCAN+rVV10": [-7.8, -6.8, -6.0], "rev-vdW-DF2": [-9.6, -8.2, -7.2], "optB88-vdW": [-5.6, -5.0, -4.5], "spread": [4.0, 3.2, 2.7]}, "other_reactions": [{"equation": "Ru(chd)(CO)₃ → Ru(chd)(CO)₂* + CO*", "doubts": ["Some of these results are doubtful; see the notes after them."], "r²SCAN+rVV10": {"reaction_energy_eV": -1.04}, "notes_on_the_results": {"doubts": ["Its saddle wasn't followed down to the reactants and the products.", "Its product is a neutral RuC₈H₈O₂ with no bond to the face or the layer, which could desorb. That wasn't calculated, so its rate isn't that of anything's staying, and leaves out any escape before that product falls back."]}}, {"equation": "[C₄H₇O]* + Ru(chd)(CO)₃ → [C₄H₇O]Ru(chd)(CO)₂* + CO, where the inhibitor's group is in square brackets", "doubts": ["Its by-product was started where a simple model of dispersion holds it well, so it may bind more strongly elsewhere on the surface.", "Some of these results are doubtful; see the notes after them."], "r²SCAN+rVV10": {"reaction_energy_with_the_by_product_in_the_gas_eV": 1.09}, "notes_on_the_results": {"doubts": ["Its saddle wasn't followed down to the reactants and the products."]}}]}}, "precursor_on_a_layer_with_one_molecule_missing": {"Ru(0001)": {"cell": "1.57 nm², with 160 atoms in the slab and its layer, 2×2 k-points and a cutoff of 540 eV", "doubts": ["Some of these results are doubtful; see the notes after them."], "whole_molecule": {"held_by": "bonding of its O to the face's Ru", "shortest_distances_Å": {"its O to the face's Ru": 2.3}, "height_of_its_Ru_above_the_undisturbed_layer's_highest_heavy_atom_Å": 0.8, "bader_charge_of_the_bound_molecule_e": -0.04, "binding_energy_eV": {"r²SCAN+rVV10": -0.74, "rev-vdW-DF2": -0.49, "optB88-vdW": -0.88, "spread": "0.39 eV (53%)"}, "vibrations": "estimated", "desorption": {"log10_prefactor_per_second_at_250_C": 18.6, "log10_rate_constant_per_second": {"r²SCAN+rVV10": [10.4, 12.0, 13.0], "rev-vdW-DF2": ["at once", "at once", "at once"], "optB88-vdW": [8.7, 10.6, 11.9]}}}, "fastest_reaction_by_r²SCAN+rVV10_at_250_C": {"equation": "Ru(chd)(CO)₃ → C₉H₇O₃Ru* + H*, by C–H scission", "doubts": ["Some of these results are doubtful; see the notes after them."], "sort": "scission of one of its C–H bonds", "lengths_at_its_top_Å": {"C–H, parting": 1.37}, "barrier_eV": {"r²SCAN+rVV10": 0.45, "rev-vdW-DF2": 0.59, "optB88-vdW": 0.88, "spread": "0.43 eV (96%)"}, "reaction_energy_eV": {"r²SCAN+rVV10": -1.56, "rev-vdW-DF2": -1.2, "optB88-vdW": -1.44, "spread": "0.36 eV (23%)"}, "vibrations": "estimated", "log10_prefactor_per_second_at_250_C": 11.4, "notes_on_the_results": {"doubts": ["Its saddle wasn't followed down to the reactants and the products.", "The search moved inhibitors by up to 1.8 Å across the face, and the energies include that. No barrier to those moves was calculated, so the layer may block more than this shows."]}}, "log10_rate_of_the_fastest_reaction_per_site_per_second": {"r²SCAN+rVV10": [1.1, 0.2, -0.3], "rev-vdW-DF2": [-3.4, -3.4, -3.4], "optB88-vdW": [-2.0, -2.0, -1.9], "spread": [4.5, 3.6, 3.1]}, "notes_on_the_results": {"doubts": ["The whole precursor binds more strongly once it has entered between the inhibitors, which is listed as a reaction.", "The search moved inhibitors by up to 1.5 Å across the face, and the energies include that. No barrier to those moves was calculated, so the layer may block more than this shows."]}}}, "comparison": {"about": "These are calculated steps on ideal slabs, and no forecast of whether or where a film grows, even where the methods agree. A rule that we built on such steps called 22 of 50 published cases of selective deposition rightly (44%), where always saying “no selectivity” gets 25. What follows comes from the same states as the rates above. The precursor's uptake is how often an empty site gains it for at least a second. Where the bound molecule stays that long, every collision is assumed to count, less any that a calculated saddle before that state turns back. Otherwise it's the collisions times the chance of its likeliest reaction that leaves its central atom there. It has a range where a product can fall back or carry that atom off, or where the whole molecule, if it ignored its neighbours, would fill most sites but leaves within a second, as the further step that uses that state up takes a second or no time. Where r²SCAN+rVV10 has a by-product leave within that second, its calculated exit is the further step, and gives no range. By our own criterion the inhibitor stays where a lone molecule takes the layer's form within 100 s at 100 Pa, and then can't return to the gas within a second. A form that loses an H to a metal, or an acidic one to a bare metallic nitride's N or a metal's adsorbed O (whose hop to the metal is assumed), stays instead unless it's over 0.2 eV uphill in free energy, with that H adsorbed or gone as H₂ at 0.1 Pa, and always where we lack the H's energy. The layer is then taken to be complete, unless heat removes one of its molecules, or takes one over the top of a scission on a metal (other than a β hydrogen's), within a second, which may only thin it, and the precursor then has no rate. Nor has it where a form that wouldn't last crosses such a top, or loses one of two fragments other than H, sooner than it returns to the gas. Otherwise, where no form stays the surface is taken to be clean, though a few molecules may still break there, and where only another form does, whose layer wasn't calculated, the precursor has no rate. A layer is full by our own cut-off on what a further molecule gains, and a missing molecule's site is as it was before the inhibitor came. Further bonds, cross-links and reactions of a molecule's leftover ligands are left out, and only a few sorts of loss were searched. A form that has given off a by-product is assumed not to return, though on a hydroxylated oxide it might, by taking a neighbouring OH's proton.", "the_inhibitor's_fate": {"Ru(0001)": {"note": "These leave out its decomposition, which has no calculated rate.", "r²SCAN+rVV10": ["stays unless it decomposes", "stays unless it decomposes", "stays unless it decomposes"], "rev-vdW-DF2": ["stays unless it decomposes", "stays unless it decomposes", "stays unless it decomposes"], "optB88-vdW": ["stays unless it decomposes", "stays unless it decomposes", "stays unless it decomposes"]}, "SiOCH": {"r²SCAN+rVV10": ["reacts too slowly to stay", "reacts too slowly to stay", "reacts too slowly to stay"], "rev-vdW-DF2": ["reacts too slowly to stay", "reacts too slowly to stay", "reacts too slowly to stay"], "optB88-vdW": ["reacts too slowly to stay", "reacts too slowly to stay", "reacts too slowly to stay"], "HSE06-D3(BJ)": ["reacts too slowly to stay", "reacts too slowly to stay", "reacts too slowly to stay"], "ωB97M-V": ["reacts too slowly to stay", "reacts too slowly to stay", "reacts too slowly to stay"]}}, "log10_of_the_precursor's_uptake_on_Ru(0001)_over_that_on_SiOCH": {"without the inhibitor": {"r²SCAN+rVV10": ["14.6 to 15.6", "13.1 to 15.1", "12.0 to 13.5"], "rev-vdW-DF2": ["15.1 to 17.6", "13.5 to 15.3", "12.4 to 13.7"], "optB88-vdW": ["11.7 to 13.3", "10.7 to 12.6", "10.0 to 11.4"], "spread": [4.3, 2.8, 2.4]}}, "at_250_C": {"the inhibitor": "By r²SCAN+rVV10, on Ru(0001) the inhibitor stays unless it decomposes, and on SiOCH it reacts too slowly to stay. On Ru(0001) no rate is given for the layer's loss by heat or H₂. The film's own surface is like Ru(0001), so in this model further doses of the inhibitor would fare on the film as they do there.", "without the inhibitor": "By r²SCAN+rVV10, on Ru(0001) the precursor binds by 4.2 eV and stays, and is assumed to be taken up at every collision, which is an upper limit, as any barrier on its way in is left out. On SiOCH the precursor is taken up by reacting (Ru(chd)(CO)₃ → Ru(chd)(CO)₂* + CO), at under 10^-10 s⁻¹, or at about 10^-9 s⁻¹ if the product of another path (O–H* + Ru(chd)(CO)₃ → O–Ru(CO)₃(chd·H)*), which can fall back, is used up at once. Its calculated uptake is at least tenfold faster on Ru(0001) by all 3 methods."}}}